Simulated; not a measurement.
{"formula": "Ca2YGa4", "space_group": "Immm", "property": "electric field gradients and quadrupole couplings", "method": {"name": "r²SCAN", "program": "dft", "known_error": "In our tests on 74 crystals, 83 quadrupole couplings of various elements lay typically 10% from the measured ones, and within 25% four times in five, though small ones can be far off."}, "notes": ["The gradients are for atoms at rest. Vzz is the tensor's principal value of largest size. A coupling is the size of eQVzz/h, for the isotope's tabulated quadrupole moment Q (Stone, IAEA, INDC(NDS)-0833, 2021). A site's number counts its element's sites in the structure's order."], "caution": "Some of these results are doubtful; see the notes after them.", "structure": {"cell": {"a": 4.25, "b": 4.195, "c": 18.669}, "sites": [["Ca", "4i", 0, 0, 0.315], ["Y", "2b", 0, 0.5, 0.5], ["Ga", "4i", 0, 0, 0.1369], ["Ga", "4j", 0.5, 0, 0.4353]], "relaxed_in": "r²SCAN", "starting_structure": "a calculated one from the Alexandria database"}, "values": {"sites": {"Ca": {"Vzz_1e21_V_per_m2": 0.51, "asymmetry": 0.96, "isotope": "43Ca", "quadrupole_coupling_size_MHz": 0.499, "highest_NQR_line_MHz": 0.096}, "Y": {"Vzz_1e21_V_per_m2": 1.46, "asymmetry": 0.98}, "Ga1": {"Vzz_1e21_V_per_m2": 4.19, "asymmetry": 0.12, "Vzz_axis": "along a", "isotope": "69Ga", "quadrupole_coupling_size_MHz": 17.3, "highest_NQR_line_MHz": 8.69}, "Ga2": {"Vzz_1e21_V_per_m2": 1.91, "asymmetry": 0.51, "Vzz_axis": "along a", "isotope": "69Ga", "quadrupole_coupling_size_MHz": 7.9, "highest_NQR_line_MHz": 4.12}}}, "ground_state": {"method": "r²SCAN", "program": "dft", "energy_above_hull_meV_per_atom": 0, "magnetic_order": "none"}, "notes_on_the_results": {"notes": ["By Löwdin's projections, Ga1's p orbital along the axis of Vzz holds 0.86 electrons, and the two across it 0.87 each on average; Ga2's p orbital along the axis of Vzz holds 0.89 electrons, and the two across it 0.79 each on average. These counts move charge from anions to cations, so they compare only between sites with like neighbours, and to about 0.03 electron. In our tests an imbalance of under 0.2 electron followed the gradient poorly.", "At Ca and Y, a coarser mesh of k-points may change the gradient by up to a quarter, or by 0.04 × 10²¹ V/m² where it is small.", "Where the asymmetry is near 1, Vzz's sign and axis say little."]}, "run_times": {"this_property": ["r²SCAN single point with electric field gradients, 2 runs (7 atoms): 13 s (1,125 k-points) and 15 s (2,352 k-points) on 16 vCPUs (AMD EPYC).", "r²SCAN single point (7 atoms, 576 k-points): 26 s on 4 vCPUs (AMD EPYC).", "Together these used 9.2 vCPU-minutes."]}}